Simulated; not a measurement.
{"formula": "Sr2CoTaO6", "space_group": "Fm-3m", "property": "point defect", "of": {"defect": "N on O's site"}, "method": {"name": "HSE06 supercell at one k-point, with the atoms held where r²SCAN left them after a search in PBEsol, and corrected for its size", "program": "VASP 6.6.1, with our DFT code for the band gap and the permittivities, and pydefect 0.10.1 for the correction"}, "notes": ["Charges from +1 to −1 were calculated, in a supercell of 60 atoms whose images lie 9.5 Å apart. There, at one mean-value k-point, away from Γ, VASP relaxed ten defect structures with PBEsol, and then, with r²SCAN, the best at each charge that the defect held. A relaxation stops, often at its first step in the second functional, once it is predicted to gain under 4 meV more in the first or 8 meV in the second, and that gain is counted. One that runs out of steps may have up to 50 meV left. The size correction (after Kumagai and Oba) uses a static permittivity of 21.", "Each charge's spin was chosen at a k-point that splits degenerate levels, and in PBEsol unless another came close there, so a higher one may be the true one. Only the nearest neighbours are listed, so longer bonds may be left out. The host's Co may turn high-spin beside a defect, which wasn't sought, so lower states may have been missed.", "HSE06 may make the gap of a non-magnetic compound of Co far too wide, as it does pyrite's by over 1 eV, so levels may lie nearer one edge or both than is given.", "The remaining notes are on the crystal's structure and ground state.", "The gap in r²SCAN is typically 20 to 30% too narrow, by our tests."], "caution": "Some of these results are doubtful; see the notes after them.", "structure": {"cell": {"a": 7.765}, "sites": [["Sr", "8c", 0.25, 0.25, 0.25], ["Co", "4a", 0, 0, 0], ["Ta", "4b", 0.5, 0.5, 0.5], ["O", "24e", 0.2461, 0, 0]], "relaxed_in": "r²SCAN", "starting_structure": "a calculated one from the Open Quantum Materials Database"}, "values": {"host_band_gap_eV": 3.98, "stable_charges": [1, 0, -1], "transition_levels": [{"charges": "+1/0", "above_valence_band_eV": 1.54, "below_conduction_band_eV": 2.44}, {"charges": "0/-1", "above_valence_band_eV": 1.84, "below_conduction_band_eV": 2.14}]}, "ground_state": {"method": "r²SCAN", "program": "our DFT code", "energy_above_hull_meV_per_atom": 0, "magnetic_order": "none"}, "notes_on_the_results": {"notes": ["VASP then ran HSE06 on four of the defect's structures and on the perfect cell, with the atoms held. Those are the states that were stable in r²SCAN or might become so, and the hybrid hasn't tested any other charge. The valence-band top is the perfect cell's highest level, moved by r²SCAN's step from its k-point to the true top, and the gap of 4.0 eV is HSE06's by our DFT code. These values leave out spin–orbit coupling, which narrows the ground state's gap by 0.03 eV.", "As the Fermi level rises through the gap, the defect's charge goes from +1 to 0, then −1. (+1/0) lies 1.54 eV above the valence-band top and 2.44 eV below the conduction-band bottom. (0/−1) lies 1.84 eV above the valence-band top and 2.14 eV below the conduction-band bottom.", "Counting from the valence-band top, the study from r²SCAN's energies, in the same gap, has (+1/0) at 1.94 eV; (0/−1) at 2.17 eV.", "At a charge of −1, it has 1 Co at 1.86 Å, 1 Ta at 1.87 Å and 4 Sr at 2.74 Å, where O had 1 Co at 1.91 Å, 1 Ta at 1.97 Å and 4 Sr at 2.75 Å. At a charge of 0, with one unpaired electron and 62% of the atoms' spin on one N, it has 1 Co at 1.79 Å, 1 Ta at 2.01 Å and 4 Sr at 2.77 to 2.80 Å, where O had 1 Co at 1.91 Å, 1 Ta at 1.97 Å and 4 Sr at 2.75 Å. At a charge of +1, with two unpaired electrons and 59% of the atoms' spin on one N, it has 1 Co at 1.71 Å, 1 Ta at 2.18 Å and 4 Sr at 2.82 Å, where O had 1 Co at 1.91 Å, 1 Ta at 1.97 Å and 4 Sr at 2.75 Å.", "At a charge of +1, HSE06 leaves a force of 1.1 eV/Å, net of any in the perfect cell, on an atom, so that state might gain up to some tenths of an eV by relaxing."], "on_the_method": {"known_error": "Only two deep acceptors' levels were checked, which were 0.06 and 0.13 eV deeper than measured."}}, "run_times": {"this_property": ["Our DFT code, r²SCAN single point (10 atoms, 5×5×5 k-mesh): 5 s on 4 vCPUs (AMD EPYC).", "Our DFT code, HSE06 single point with band energies (10 atoms, 5×5×5 k-mesh, bands at 1 k-point): 11 s on 16 vCPUs (AMD EPYC).", "Our DFT code, r²SCAN single point with band energies (10 atoms, 6×6×6 k-mesh, bands at 4 k-points): 6 s on 4 vCPUs (AMD EPYC).", "Our DFT code, r²SCAN DFPT Γ-point phonons, permittivity and Born charges with their ground state (10 atoms, 5×5×5 k-mesh, further k-points of its own for the field's response): 27 s on 16 vCPUs (AMD EPYC).", "pydefect, finite-size charge corrections, 17 runs: 2 to 4 s each on 4 vCPUs (AMD EPYC), summing to 46 s.", "Its runs, timed or not, include those on the perfect crystal, and the semilocal search for the defect's structures."]}}